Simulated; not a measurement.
{"formula": "Cu6Au", "space_group": "R-3m", "property": "plasma frequency and Fermi velocity", "method": {"name": "r²SCAN", "program": "The DFT code and BoltzTraP2 26.3.1", "known_error": "In our tests on 28 metals, its plasma frequencies missed the measured ones by 13% in the median and were mostly too high, most of all in the magnets Fe and FeSn, at 1.7 and 2.6 times the measured."}, "notes": ["BoltzTraP2 interpolated the bands from 663 irreducible k-points. The sums over the Fermi surface are at 300 K, without spin–orbit coupling. The plasma frequency is Drude's, unscreened. All electrons are taken to have one mean free path λ, which isn't calculated. Correlations that make electrons heavier are left out."], "values": {"plasma_frequency_eV": 8.08, "rms_fermi_velocity_1e5_m_per_s": 10.3, "resistivity_times_mean_free_path_1e-16_ohm_m2": 8.07, "lowest_plasma_frequency_eV": 7.89, "highest_plasma_frequency_eV": 8.18, "resistivity_times_mean_free_path_along_best_axis_1e-16_ohm_m2": 7.92, "resistivity_times_mean_free_path_along_worst_axis_1e-16_ohm_m2": 8.38}, "structure": {"cell": {"a": 4.111, "c": 17.85}, "sites": [["Cu", "6c", 0, 0, 0.1448], ["Cu", "6c", 0, 0, 0.2794], ["Cu", "6c", 0, 0, 0.4302], ["Au", "3a", 0, 0, 0]], "relaxed_in": "r²SCAN", "starting_structure": "a calculated one from the Alexandria database"}, "ground_state": {"method": "r²SCAN", "program": "dft", "energy_above_hull_meV_per_atom": 49, "magnetic_order": "none"}, "notes_on_the_results": {"notes": ["The plasma frequency is 8.18 eV in the ab plane and 7.89 along c, with a root mean square of 8.08. On their own k-mesh, these sums have 0.29 states per eV and atom at the Fermi level.", "The resistivity times λ is 7.92 × 10⁻¹⁶ Ω m² in the ab plane and 8.38 along c, with a harmonic mean of 8.07."]}, "run_times": {"this_property": ["r²SCAN single point with band energies, 4 runs (7 atoms, 500 k-points): from 13 s (bands at 98 k-points) to 26 s (bands at 320 k-points) on 4 vCPUs (AMD EPYC), summing to 84 s.", "r²SCAN single point with band energies (7 atoms, 500 k-points, bands at 663 k-points): 12 s on 16 vCPUs (AMD EPYC).", "BoltzTraP2, band interpolation and Boltzmann transport, 3 runs (7 atoms): from 7 s (4 bands, 98 irreducible k-points) to 10 s (5 bands, 264 irreducible k-points) on 4 vCPUs (AMD EPYC), summing to 26 s.", "Together these used 11 vCPU-minutes."]}}